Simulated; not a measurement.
{"formula": "Ag2GaBSe4", "space_group": "I-4", "property": "point defect", "of": {"defect": "N on Se's site"}, "method": {"name": "r²SCAN supercell at one k-point, searched from several starting structures in PBEsol, corrected for its size, and set against HSE06's band edges", "program": "VASP 6.6.1, with our DFT code for the band edges and the permittivity, and pydefect 0.10.1 for the correction", "known_error": "Twenty-four acceptors' levels were 0.26 eV from measured ones on average, and mostly too deep; formation energies were 0.5 eV off for Schottky and Frenkel pairs, nearly all in halides, and a like calculation of neutral oxygen vacancies was 0.8 eV off."}, "notes": ["Charges from +1 to −1 were calculated, in a supercell of 48 atoms whose images lie 10.6 Å apart. There, at one mean-value k-point, away from Γ, VASP relaxed nine defect structures with PBEsol, and then, with r²SCAN, the best at each charge that the defect held. A relaxation stops, often at its first step in the second functional, once it is predicted to gain under 4 meV more in the first or 8 meV in the second, and that gain is counted. One that runs out of steps may have up to 50 meV left. The size correction (after Kumagai and Oba) uses a static permittivity of 10.1 to 11.0 by axis.", "Only the nearest neighbours are listed, so longer bonds may be left out.", "The remaining notes are on the crystal's structure and ground state.", "r²SCAN puts Cu's and Ag's filled d levels too high, so such a compound's gap is typically 0.6 to 1.1 eV too narrow, and can close."], "caution": "Some of these results are doubtful; see the notes after them.", "structure": {"cell": {"a": 5.883, "c": 10.154}, "sites": [["Ag", "2a", 0, 0, 0], ["Ag", "2c", 0, 0.5, 0.25], ["Ga", "2b", 0, 0, 0.5], ["B", "2d", 0, 0.5, 0.75], ["Se", "8g", 0.1935, 0.2786, 0.6366]], "relaxed_in": "r²SCAN", "starting_structure": "a calculated one from the Alexandria database"}, "values": {"stable_charges": null, "transition_levels": null, "formation_energy_with_fermi_level_at_valence_band_top_eV": null, "formation_energy_with_fermi_level_in_mid_gap_eV": null}, "ground_state": {"method": "r²SCAN", "program": "our DFT code", "energy_above_hull_meV_per_atom": 29, "magnetic_order": "none"}, "notes_on_the_results": {"notes": ["The band edges are HSE06's, by our DFT code, 1.9 eV apart. Aligned by the mean electrostatic potential, HSE06's valence-band top lies 0.39 eV below r²SCAN's, and its conduction-band bottom 0.23 eV above r²SCAN's, whose gap is 1.31 eV with the supercell's settings. Unless it is said below, a deep level stays put while those edges move, so its depth changes by that edge's shift.", "The defect's levels aren't settled, since at a charge of 0 the whole cell rearranged. Started from the same rearrangement, the perfect supercell gains nothing that matters in PBEsol, so the rearrangement is the defect's own, and reaches too far for this cell.", "The study goes on without counting those runs of the defect, so none of the numbers below is settled. That leaves no calculated state at a charge of 0, though one there may be stable. It may lie far lower, so any formation energy below may be far too high, and any charge beyond those that were calculated is a guess. As the Fermi level rises through the gap, the defect's charge goes from 0 to −1. (0/−1) isn't settled: at a charge of 0, a state that holds its hole may be missing. It isn't known whether the defect can turn positive.", "At a charge of −1, it has 1 B at 1.41 Å, 1 Ga at 1.91 Å and 2 Ag at 2.28 to 2.34 Å, where Se had 1 B at 2.08 Å, 1 Ga at 2.43 Å and 2 Ag at 2.62 to 2.70 Å, and lies 0.3 Å off the site.", "Formation energy, not settled: 3.35 eV with the Fermi level in mid-gap (4.26 eV or less at the valence-band top and 2.38 eV at the conduction-band bottom), under the conditions of growth that favour the defect most, with chemical potentials, counted from the elements at 0 K, of −2.39 eV for N and −0.11 eV for Se, in equilibrium with solid BSe from our own calculations and solid BN from the Materials Project. These energies put the crystal 29 meV per atom above its competing phases of other formulas, which is within the functional's error, so it is taken as level with them, which narrows the chemical potentials' range or fixes them.", "At a charge of 0 at least one starting structure didn't settle, or rearranged the whole cell, and is left out.", "These further numbers aren't settled. A state at a charge of 0 isn't counted, since the whole cell rearranged. If it is counted, then by r²SCAN's own states, at +1, 0 and −1, (0/−1) lies 1.90 eV inside the valence band, and the uncounted state at a charge of 0 misses being stable by 1.90 eV."]}, "run_times": {"this_property": ["Our DFT code, r²SCAN single point (8 atoms, 4×4×4 k-mesh): 5 s on 4 vCPUs (AMD EPYC 9R45).", "Our DFT code, HSE06 single point with band energies (8 atoms, 5×5×5 k-mesh, bands at 1 k-point): 82 s on 16 vCPUs (AMD EPYC).", "Our DFT code, r²SCAN single point with band energies (8 atoms, 5×5×5 k-mesh, bands at 4 k-points): 12 s on 4 vCPUs (AMD EPYC).", "Our DFT code, r²SCAN DFPT Γ-point phonons, permittivity and Born charges with their ground state (8 atoms, 128 k-points, 432-point k-mesh for the density and further k-points of its own for the field's response): 77 s on 16 vCPUs (AMD EPYC).", "pydefect, finite-size charge corrections, 8 runs: 2 to 3 s each on 4 vCPUs (AMD EPYC), summing to 21 s.", "Its runs, timed or not, include those on the perfect crystal, and any on an element, but not those behind its hull of competing phases."]}}